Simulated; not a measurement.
{"formula": "YAl2Si2", "space_group": "P-3m1", "property": "electric field gradients and quadrupole couplings", "method": {"name": "r²SCAN", "program": "dft", "known_error": "In our tests on 74 crystals, 83 quadrupole couplings of various elements lay typically 10% from the measured ones, and within 25% four times in five, though small ones can be far off."}, "notes": ["The gradients are for atoms at rest. Vzz is the tensor's principal value of largest size. A coupling is the size of eQVzz/h, for the isotope's tabulated quadrupole moment Q (Stone, IAEA, INDC(NDS)-0833, 2021)."], "caution": "Some of these results are doubtful; see the notes after them.", "values": {"sites": {"Y": {"Vzz_1e21_V_per_m2": -0.82, "asymmetry": 0.0}, "Al": {"Vzz_1e21_V_per_m2": -0.21, "asymmetry": 0.0, "Vzz_axis": "along c (towards a neighbouring Si)", "isotope": "27Al", "quadrupole_coupling_size_MHz": 0.733, "highest_NQR_line_MHz": 0.22}, "Si": {"Vzz_1e21_V_per_m2": -0.51, "asymmetry": 0.0}}}, "structure": {"cell": {"a": 4.178, "c": 6.619}, "sites": [["Y", "1a", 0, 0, 0], ["Al", "2d", "1/3", "2/3", 0.3578], ["Si", "2d", "1/3", "2/3", 0.7385]], "relaxed_in": "r²SCAN", "starting_structure": "a measured one from the Crystallography Open Database"}, "ground_state": {"method": "r²SCAN", "program": "dft", "energy_above_hull_meV_per_atom": 0, "magnetic_order": "none"}, "notes_on_the_results": {"notes": ["At Al, a coarser mesh of k-points changes the gradient by 5%.", "By Löwdin's projections, Al's p orbital along the axis of Vzz holds 0.66 electrons, and the two across it 0.64 each on average. These counts move charge from anions to cations, so they compare only between sites with like neighbours, and to about 0.03 electron. So small an imbalance says little about the gradient.", "At Y and Si, a coarser mesh of k-points may change the gradient by up to a quarter, or by 0.04 × 10²¹ V/m² where it is small."]}, "run_times": {"this_property": ["r²SCAN single point with electric field gradients (5 atoms, 5,200 k-points): 4 s on 16 vCPUs (AMD EPYC).", "r²SCAN single point with electric field gradients (5 atoms, 2,250 k-points): 7 s on 4 vCPUs (AMD EPYC).", "r²SCAN single point (5 atoms, 1,125 k-points): 9 s on 4 vCPUs (Intel Xeon).", "Together these used 2.1 vCPU-minutes."]}}